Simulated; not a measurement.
{"formula": "Na7USe6", "space_group": "R3", "property": "Bader charges", "method": {"name": "r²SCAN+rVV10, with Bader's analysis of the density", "program": "our DFT code", "known_error": "In our tests on over 100 crystals, our DFT code's and VASP's mean charges of an element differed by 0.01 e in the median, and by about 0.3 e at most, in perchlorates, where our DFT code's match a calculation with all the electrons."}, "notes": ["A Bader charge is not an oxidation state: in a salt it's usually smaller, and in an alloy it also counts how the atoms share the space.", "Our own script averages the atoms' charges, and gives any maximum of the density on a bond between two like atoms of a non-metal or metalloid to those atoms.", "The values leave out spin–orbit coupling.", "The remaining notes are on the crystal's structure and ground state.", "A partly filled 5f shell has several states in r²SCAN, and a calculation can end in one that is up to 0.1 eV per atom above the lowest, with another gap and another ranking of the magnetic orders.", "The ground state's moments on uranium are the spins alone, without the orbital moments that spin–orbit coupling brings. The real moments on uranium, and their order, may be quite different, or they may vanish.", "r²SCAN puts the filled 5f levels of uranium too high and the empty ones too low, so the real gap may be much wider than r²SCAN's.", "With spin–orbit coupling a gap in r²SCAN+rVV10 is usually too narrow, so it needn't be nearer the real one than the gap without.", "r²SCAN+rVV10 can choose the wrong magnetic order, or give one to a crystal that really has none."], "caution": "The crystal's structure or ground state is in some doubt; see the notes after the results.", "values": {"mean_charges_e": {"Na": 0.84, "U": 2.03, "Se": -1.32}, "mean_basin_volumes_Å3": {"Na": 10.5, "U": 20.0, "Se": 46.0}}, "structure": {"cell": {"a": 8.156, "c": 19.56}, "sites": [["Na", "3a", 0, 0, 0], ["Na", "9b", 0.0113, 0.3861, 0.4478], ["Na", "9b", 0.0157, 0.7352, 0.5687], ["U", "3a", 0, 0, 0.3403], ["Se", "9b", 0.0518, 0.6719, 0.0844], ["Se", "9b", 0.062, 0.3594, 0.9304]], "relaxed_in": "r²SCAN+rVV10", "starting_structure": "a calculated one from the Alexandria database"}, "ground_state": {"method": "r²SCAN+rVV10", "program": "our DFT code", "energy_above_hull_meV_per_atom": 60, "magnetic_order": "antiferromagnetic"}, "notes_on_the_results": {"notes": ["The remaining notes are on the crystal's structure and ground state.", "The ground state's band edges weren't searched for again with spin–orbit coupling, so its gap with that may be too wide."]}, "run_times": {"this_property": ["Our DFT code, r²SCAN+rVV10 single point with Bader charges (28 atoms, 64 k-points, spin-polarised): 2.7 min on 16 vCPUs (Intel Xeon)."]}}